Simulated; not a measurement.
{"formula": "Rb2VI5Br", "space_group": "Fmm2", "property": "Bader charges", "method": {"name": "r²SCAN+U+rVV10 (U = 1 eV on V), with Bader's analysis of the density", "program": "our DFT code", "known_error": "In our tests on over 100 crystals, our DFT code's and VASP's mean charges of an element differed by 0.01 e in the median, and by about 0.3 e at most, in perchlorates, where our DFT code's match a calculation with all the electrons."}, "notes": ["Sites are numbered by element in the order of the structure's list, and are given only where an element's atoms differ by 0.05 e or more.", "A Bader charge is not an oxidation state: in a salt it's usually smaller, and in an alloy it also counts how the atoms share the space.", "Our own script averages the atoms' charges, and gives any maximum of the density on a bond between two like atoms of a non-metal or metalloid to those atoms.", "Electrons between the atoms, as in an electride, count as an atom's unless the density has a maximum there.", "The values leave out spin–orbit coupling.", "The remaining notes are on the crystal's structure and ground state.", "r²SCAN+U+rVV10 can choose the wrong magnetic order, or give one to a crystal that really has none.", "With a U, an order of the d orbitals can distort a crystal far more than it really does."], "caution": "The crystal's structure or ground state is in some doubt; see the notes after the results.", "values": {"mean_charges_e": {"Rb": 0.85, "V": 1.49, "I": -0.52, "Br": -0.57}, "charges_of_unlike_sites_e": {"I1": -0.4, "I2": -0.6, "I3": -0.5}, "mean_basin_volumes_Å3": {"Rb": 29.6, "V": 11.0, "I": 46.1, "Br": 37.6}}, "structure": {"cell": {"a": 11.199, "b": 11.93, "c": 10.129}, "sites": [["Rb", "8b", 0.25, 0.25, 0], ["V", "4a", 0, 0, 0.2355], ["I", "4a", 0, 0, 0.51], ["I", "8c", 0, 0.2323, 0.249], ["I", "8d", 0.2469, 0, 0.2518], ["Br", "4a", 0, 0, 0.9974]], "relaxed_in": "r²SCAN+U+rVV10 (U = 1 eV on V)", "starting_structure": "a calculated one from the Alexandria database"}, "ground_state": {"method": "r²SCAN+U+rVV10", "program": "our DFT code", "energy_above_hull_meV_per_atom": 68, "magnetic_order": "antiferromagnetic", "kind_of_order_is_decided_in_this_method": false}, "notes_on_the_results": {"notes": ["The remaining notes are on the crystal's structure and ground state.", "The crystal's relaxation began in space group I4mm with 9 atoms in the primitive cell, and didn't keep that symmetry.", "The magnetic order is undecided, since the orders that were compared may have ended in different structures or states.", "Against the structure on which the magnetic orders were first compared, the lowest one's relaxation strains the crystal by up to 4.8% and shifts atoms by up to 0.12 Å.", "The crystal comes out as a metal with its U, which suits insulators: a U favours moments, and an order of charges or orbitals that would open a gap can be missed.", "Spin–orbit coupling takes the ground state's density of states at the Fermi level from 0.40 to 0.62 per eV per atom. So large a change may come from a sharp peak, and is then unreliable."]}, "run_times": {"this_property": ["Our DFT code, r²SCAN+U+rVV10 single point with Bader charges (18 atoms, 64 k-points, spin-polarised): 83 s on 16 vCPUs (Intel Xeon)."]}}